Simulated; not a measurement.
{"formula": "VAu6In", "space_group": "P4/mmm", "property": "altermagnetism and spin splitting", "method": {"name": "r²SCAN", "program": "dft", "known_error": "Its classing of a given order agreed with a second analysis for all 137 antiferromagnets in our tests, so it is as sure as the calculated order and structure."}, "notes": ["In the calculated order, spins are opposed in all of the V–V pairs at 4.16 Å and in none at 5.89 Å. The real crystal's pattern can be another.", "The values leave out spin–orbit coupling.", "The remaining notes are on the crystal's structure and ground state.", "r²SCAN can give a metal moments that are too large, or that the real one lacks, and can choose the wrong order."], "values": {"is_altermagnet": false, "largest_spin_moment_within_a_sphere_μB": 2.65}, "structure": {"cell": {"a": 4.163, "c": 8.213}, "sites": [["V", "1a", 0, 0, 0], ["Au", "1c", 0.5, 0.5, 0], ["Au", "1d", 0.5, 0.5, 0.5], ["Au", "4i", 0, 0.5, 0.2403], ["In", "1b", 0, 0, 0.5]], "relaxed_in": "r²SCAN", "starting_structure": "a calculated one from the Alexandria database"}, "ground_state": {"method": "r²SCAN", "program": "dft", "energy_above_hull_meV_per_atom": 64, "magnetic_order": "antiferromagnetic"}, "notes_on_the_results": {"notes": ["It isn't an altermagnet, since a translation takes one spin's atoms to the other's, which makes the two spins' bands the same at every k-point. None of the orders that were searched is one."]}}